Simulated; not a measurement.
{"formula": "FeSe2", "space_group": "Pnnm", "property": "sound speeds, the Debye temperature, and rough estimates of the thermal conductivity", "method": {"name": "Christoffel's equation for sound, starting from the crystal as relaxed in RPBE", "program": "dft", "run_in": "RPBE", "by_quantity": ["Debye temperature, longitudinal speed of sound, transverse speed of sound: RPBE, from the elastic constants"], "in_general": "The elastic constants, from strained cells in the ground state's own method, give the speeds and the Debye temperature. Cahill's model gives the conductivity of a glass, and Slack's formula a rough one for the crystal, with no scattering calculated and the anharmonicity guessed from Poisson's ratio. In our test on 51 measured crystals, with r²SCAN's elastic constants, Slack's was typically off by a factor of 2.6, either way. The ground state's own program gives the stresses. Our own scripts fit the elastic constants to them, and apply the published formulas."}, "values": {"longitudinal_sound_speed_of_a_polycrystal_in_km/s": 5.7, "shear_sound_speed_of_a_polycrystal_in_km/s": 3.55, "Debye_mean_of_the_sound_speeds_in_km/s": 3.89, "highest_sound_speed_in_any_direction_in_km/s": 6.19, "lowest_sound_speed_in_any_direction_in_km/s": 3.11, "acoustic_impedance_of_a_polycrystal_in_MRayl": 39.5, "Debye_temperature_from_the_elastic_constants_in_K": 450, "least_lattice_thermal_conductivity_at_300_K_by_Cahill's_model_in_W/(m_K)": 0.95, "lattice_thermal_conductivity_at_300_K_by_Slack's_formula_in_W/(m_K)": 37.3}, "structure": {"cell": {"a": 4.844, "b": 5.825, "c": 3.629}, "sites": [["Fe", "2a", 0, 0, 0], ["Se", "4g", 0.2179, 0.368, 0]], "relaxed_in": "RPBE", "starting_structure": "a measured one from the Crystallography Open Database"}, "notes_on_the_results": {"notes": ["Sound, from the elastic constants by the DFT code's RPBE: in a polycrystal 5.70 km/s lengthwise and 3.55 in shear, from a bulk modulus of 109 GPa, a shear modulus of 87.2 GPa and a density of 6.93 g/cm³. Its acoustic impedance is 39.5 MRayl.", "The three waves' speeds in km/s are 5.43, 3.85 and 3.73 along a; 6.19, 3.85 and 3.11 along b; 5.58, 3.73 and 3.11 along c. Over all directions they range from 3.11 to 6.19.", "Debye temperature: 450 K, from a mean speed of 3.89 km/s, which is over the single crystal's directions and weights the slowest waves most.", "Cahill's model gives 0.95 W/(m K) at 300 K for the conductivity that its lattice would have as a glass, which is roughly the least that it could have.", "Slack's formula gives 37 W/(m K) at 300 K, for 6 atoms in the primitive cell and a Grüneisen parameter of 1.23, which is only guessed from Poisson's ratio, 0.18. No scattering of phonons was calculated."]}, "run_times": {"this_calculation": ["RPBE relaxation in a fixed cell for the elastic constants, 6 runs (6 atoms, 3,192 k-points, 3 steps): 33 to 77 s each on 16 vCPUs, summing to 5.5 min."]}}